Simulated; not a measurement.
{"formula": "Sr2In3Al", "space_group": "P3m1", "property": "plasma frequency and Fermi velocity", "method": {"name": "r²SCAN", "program": "The DFT code and BoltzTraP2 26.3.1", "known_error": "In our tests on 28 metals, its plasma frequencies missed the measured ones by 13% in the median and were mostly too high, most of all in the magnets Fe and FeSn, at 1.7 and 2.6 times the measured."}, "notes": ["BoltzTraP2 interpolated the bands from 2555 irreducible k-points. The sums over the Fermi surface are at 300 K, without spin–orbit coupling. The plasma frequency is Drude's, unscreened. All electrons are taken to have one mean free path λ, which isn't calculated. Correlations that make electrons heavier are left out."], "caution": "Some of these results are doubtful; see the notes after them.", "values": {"plasma_frequency_eV": 1.48, "rms_fermi_velocity_1e5_m_per_s": 4.94, "resistivity_times_mean_free_path_1e-16_ohm_m2": 117, "lowest_plasma_frequency_eV": 1.05, "highest_plasma_frequency_eV": 1.66, "resistivity_times_mean_free_path_along_best_axis_1e-16_ohm_m2": 95.5, "resistivity_times_mean_free_path_along_worst_axis_1e-16_ohm_m2": 209}, "structure": {"cell": {"a": 4.964, "c": 8.06}, "sites": [["Sr", "1a", 0, 0, 0], ["Sr", "1a", 0, 0, 0.4952], ["In", "1b", "1/3", "2/3", 0.2115], ["In", "1b", "1/3", "2/3", 0.7934], ["In", "1c", "2/3", "1/3", 0.6951], ["Al", "1c", "2/3", "1/3", 0.297]], "relaxed_in": "r²SCAN", "starting_structure": "a calculated one from the Materials Project"}, "ground_state": {"method": "r²SCAN", "program": "dft", "energy_above_hull_meV_per_atom": 16, "magnetic_order": "none"}, "notes_on_the_results": {"notes": ["The plasma frequency is 1.66 eV in the ab plane and 1.05 along c, with a root mean square of 1.48. On their own k-mesh, these sums have 0.099 states per eV and atom at the Fermi level.", "The resistivity times λ is 95.5 × 10⁻¹⁶ Ω m² in the ab plane and 209 along c, with a harmonic mean of 117.", "In this method it has few carriers, whose number rests on a slight overlap of the bands, so these figures are only rough."]}, "run_times": {"this_property": ["r²SCAN single point with band energies, 2 runs (6 atoms, 320 k-points): 15 s (bands at 54 k-points) and 17 s (bands at 147 k-points) on 4 vCPUs (AMD EPYC).", "r²SCAN single point with band energies, 7 runs (6 atoms, 320 k-points): from 10 s (bands at 320 k-points) to 44 s (bands at 2,555 k-points) on 16 vCPUs (AMD EPYC), summing to 2.1 min.", "BoltzTraP2, band interpolation and Boltzmann transport, 5 runs (6 atoms, 4 bands): from 3 s (54 irreducible k-points) to 42 s (2,555 irreducible k-points) on 4 vCPUs (AMD EPYC), summing to 61 s.", "Together these used 40 vCPU-minutes."]}}